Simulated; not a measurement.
{"formula": "SnNbS2", "space_group": "P6_3/mmc", "property": "plasma frequency and Fermi velocity", "method": {"name": "r²SCAN", "program": "The DFT code and BoltzTraP2 26.3.1", "known_error": "In our tests on 28 metals, its plasma frequencies missed the measured ones by 13% in the median and were mostly too high, most of all in the magnets Fe and FeSn, at 1.7 and 2.6 times the measured."}, "notes": ["BoltzTraP2 interpolated the bands from 735 irreducible k-points. The sums over the Fermi surface are at 300 K, without spin–orbit coupling. The plasma frequency is Drude's, unscreened. All electrons are taken to have one mean free path λ, which isn't calculated. Correlations that make electrons heavier are left out."], "values": {"plasma_frequency_eV": 4.25, "rms_fermi_velocity_1e5_m_per_s": 7.52, "resistivity_times_mean_free_path_1e-16_ohm_m2": 24.3, "lowest_plasma_frequency_eV": 2.2, "highest_plasma_frequency_eV": 4.97, "resistivity_times_mean_free_path_along_best_axis_1e-16_ohm_m2": 18.3, "resistivity_times_mean_free_path_along_worst_axis_1e-16_ohm_m2": 71.5}, "structure": {"cell": {"a": 3.346, "c": 17.472}, "sites": [["Sn", "2a", 0, 0, 0], ["Nb", "2c", "1/3", "2/3", 0.25], ["S", "4e", 0, 0, 0.1612]], "relaxed_in": "r²SCAN", "starting_structure": "a measured one from the Crystallography Open Database"}, "ground_state": {"method": "r²SCAN", "program": "dft", "energy_above_hull_meV_per_atom": 0, "magnetic_order": "none"}, "notes_on_the_results": {"notes": ["The plasma frequency is 4.97 eV in the ab plane and 2.20 along c, with a root mean square of 4.25.", "The resistivity times λ is 18.3 × 10⁻¹⁶ Ω m² in the ab plane and 71.5 along c, with a harmonic mean of 24.3."]}, "run_times": {"this_property": ["r²SCAN single point with band energies, 2 runs (8 atoms, 432 k-points): 8 s (bands at 48 k-points) and 13 s (bands at 132 k-points) on 4 vCPUs (AMD EPYC).", "r²SCAN single point with band energies, 5 runs (8 atoms, 432 k-points): from 5 s (bands at 320 k-points) to 19 s (bands at 735 k-points) on 16 vCPUs, summing to 47 s.", "BoltzTraP2, band interpolation and Boltzmann transport, 4 runs (8 atoms, 6 bands): from 12 s (48 irreducible k-points) to 15 s (735 irreducible k-points) on 4 vCPUs (Intel Xeon), summing to 53 s.", "Together these used 17 vCPU-minutes."]}}